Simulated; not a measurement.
{"formula": "CsLaSnI6", "space_group": "P312", "property": "effective masses", "method": {"name": "r²SCAN+rVV10 without spin–orbit coupling or phonons, as the bare bands' conductivity masses, averaged over each edge's carriers at 300 K", "program": "The DFT code and BoltzTraP2 26.3.1"}, "notes": ["A carrier's mass is the harmonic mean over directions.", "The distance to the next band is the least at one k-point, among the states within 0.1 eV of the edge.", "A density-of-states mass gives the effective density of states at 300 K, and can lie under the conductivity mass where a band isn't parabolic.", "Spin–orbit coupling on its heavy atoms can change the masses markedly.", "Coordinates of k are in the reciprocal axes of the conventional cell.", "The remaining notes are on the crystal's structure and ground state.", "The gap of a halide in r²SCAN+rVV10 is typically 25 to 35% too narrow, by our tests.", "With spin–orbit coupling a gap in r²SCAN+rVV10 is usually too narrow, so it needn't be nearer the real one than the gap without."], "caution": "Some of these results are doubtful; see the notes after them.", "structure": {"cell": {"a": 8.246, "c": 7.785}, "sites": [["Cs", "1a", 0, 0, 0], ["La", "1d", "1/3", "2/3", 0.5], ["Sn", "1f", "2/3", "1/3", 0.5], ["I", "6l", -0.0007, 0.3846, 0.2604]], "relaxed_in": "r²SCAN+rVV10", "starting_structure": "a calculated one from the Alexandria database"}, "values": {"electron_mass_mₑ": 10, "electron_masses_by_direction_mₑ": {"in the ab plane": 8.4, "along c": 17}, "electron_density_of_states_mass_mₑ": 6.8, "effective_density_of_conduction_states_at_300_K_per_cm3": 4.4e+20, "conduction_bottom_at": "near k = (0.67, −0.33, 0.3)", "distance_to_the_next_conduction_band_eV": 0.02, "hole_mass_mₑ": 3.6, "hole_masses_by_direction_mₑ": {"in the ab plane": 3.5, "along c": 4.1}, "hole_density_of_states_mass_mₑ": 4.2, "effective_density_of_valence_states_at_300_K_per_cm3": 2.1e+20, "valence_top_at": "near k = (0.67, −0.33, 0.3)", "distance_to_the_next_valence_band_eV": 0.75}, "ground_state": {"method": "r²SCAN+rVV10", "program": "dft", "energy_above_hull_meV_per_atom": 66, "magnetic_order": "none"}, "notes_on_the_results": {"on_the_method": {"known_error": "We have no test on bands as narrow as its electrons' and holes', whose masses depend strongly on the functional, and whose real carriers often hop as small polarons."}}, "run_times": {"this_property": ["r²SCAN+rVV10 single point with band energies, 3 runs (9 atoms, 3×3×3 k-mesh): from 17 s (bands at 2 k-points) to 37 s (bands at 24 k-points) on 4 vCPUs (Intel Xeon), summing to 80 s.", "r²SCAN+rVV10 single point with band energies, 3 runs (9 atoms, 3×3×3 k-mesh): from 20 s (bands at 320 k-points) to 30 s (bands at 106 k-points) on 16 vCPUs, summing to 77 s.", "BoltzTraP2, band interpolation and Boltzmann transport (9 atoms, 10 bands, 115 irreducible k-points): 4 s on 4 vCPUs (AMD EPYC).", "Together these used 26 vCPU-minutes."]}}